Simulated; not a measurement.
{"material": "amorphous B₀.₉Al₀.₁O₁.₅ on 4H-SiC", "family": "amorphous insulators on GaN and silicon carbide", "design": {"channel": "4H-SiC", "host": "B", "guest": "Al", "share": 0.1, "nitrogen": 0}, "what": "one cell of amorphous B₀.₉Al₀.₁O₁.₅", "formula": "Al5B47O78", "method": "Quenched from the melt with the learned potential PET-MAD, which also gave the vibrations, and relaxed with its cell in r²SCAN (our DFT code). The gap with vibrations is from one snapshot, so its difference from the gap at rest is noisy. A gap is at Γ. It passes over one filled level for every 20 anions, and up to as many empty ones that are spread over fewer than ten atoms. The optical permittivity is from r²SCAN in VASP.", "check_against_measurements": {"summary": "Barriers for holes were compared with 18 photoemission values from three groups, mostly of simple oxides on GaN. A change of insulator within one group's values was 0.63 eV off, against 1.03 eV for predicting no change, but among the metal oxides alone it was hardly better than predicting no change. Barriers for electrons failed the same check (1.6 eV off, no better than no change), and oxynitrides, the interface's own dipole and the other properties are unchecked.", "properties": {"barrier for holes": {"bar": "missed, with an error in a change of 0.63 eV, where 0.5 was allowed and predicting no change gives 1.03", "least_change_taken_as_resolved": "0.65 eV"}}, "failed": {"barrier for electrons": "an error in a change of 1.63 eV, against a bar of 0.50 and 1.60 for predicting no change"}}, "known_limit": "Against 12 measured cases on GaN and SiC, ten of this method's conduction edges were within about 0.8 eV, as often high as low. MgO's was about 3 eV too low, and that of an oxide of Al and Ti 1.5 eV too high. So a change in the barrier for electrons between insulators was no better than predicting none.", "caveats": ["By our own rule, a cell is partly crystallised if its cations' strongest Bragg peak is over half a perfect crystal's. Glassy ones have 0.15 to 0.4 of it, and some lie between.", "The hybrid's gaps of these glasses can miss those of real films by about 2 eV either way. Silica's is 9.9 eV against a measured 8.9 (Afanas'ev and Stesmans, 2000), and MgO's barriers on GaN are 2.3 eV for holes and 0.1 for electrons, against a measured 1.2 and 2.8 (Supardan and colleagues, 2019)."], "quench_ps": 14.4, "partly_crystallised": false, "density_g_cm3": 1.655, "optical_permittivity_zz": 1.962, "gap_ev": {"r2scan": 5.95, "hse06": 7.053, "dielectric_dependent_pbe0": 10.436, "dielectric_dependent_pbe0_with_vibrations": 9.969}, "cations": {"Al": {"anions_around": 4.0, "median_bond_angstrom": 1.723}, "B": {"anions_around": 3.0, "median_bond_angstrom": 1.367}}, "largest_force_left_ev_angstrom": 0.055, "structure_from_learned_potential": {"lattice_angstrom": [[12.302, 0.0, 0.0], [0.0, 12.302, 0.0], [0.0, 0.0, 12.302]], "sites_fractional": [["B", 0.5257, 0.7774, 0.0653], ["B", 0.096, 0.6028, 0.8545], ["B", 0.8197, 0.2448, 0.9403], ["O", 0.378, 0.0874, 0.7703], ["O", 0.6622, 0.1695, 0.3758], ["B", 0.4051, 0.8327, 0.9162], ["Al", 0.1195, 0.3723, 0.0967], ["O", 0.9997, 0.1433, 0.2984], ["B", 0.3026, 0.6917, 0.3312], ["O", 0.9758, 0.3907, 0.4914], ["O", 0.4588, 0.0848, 0.2497], ["B", 0.3669, 0.0238, 0.2712], ["O", 0.6662, 0.0204, 0.9654], ["O", 0.3347, 0.429, 0.8808], ["B", 0.0135, 0.5717, 0.1569], ["O", 0.0099, 0.9181, 0.0856], ["B", 0.7058, 0.7046, 0.0522], ["O", 0.297, 0.8041, 0.9191], ["O", 0.7004, 0.3125, 0.708], ["O", 0.8682, 0.8116, 0.4367], ["O", 0.0406, 0.23, 0.8119], ["O", 0.8774, 0.3247, 0.6429], ["B", 0.2498, 0.7044, 0.9144], ["B", 0.6672, 0.2273, 0.2815], ["B", 0.0396, 0.8588, 0.6582], ["O", 0.963, 0.7858, 0.6816], ["O", 0.4133, 0.2653, 0.8393], ["B", 0.6191, 0.734, 0.4115], ["O", 0.9627, 0.9673, 0.3618], ["B", 0.8086, 0.5508, 0.1447], ["O", 0.2222, 0.2771, 0.8302], ["O", 0.8075, 0.9917, 0.4652], ["B", 0.2413, 0.0709, 0.1248], ["O", 0.6755, 0.0944, 0.5524], ["O", 0.0923, 0.322, 0.97], ["O", 0.1396, 0.6978, 0.898], ["B", 0.2687, 0.5164, 0.8821], ["O", 0.0619, 0.2822, 0.6254], ["O", 0.7893, 0.6365, 0.077], ["O", 0.1981, 0.6771, 0.281], ["O", 0.7378, 0.2724, 0.521], ["O", 0.8039, 0.1392, 0.9099], ["B", 0.3351, 0.7074, 0.5406], ["B", 0.9717, 0.3318, 0.5845], ["O", 0.842, 0.9924, 0.0354], ["O", 0.3792, 0.9301, 0.3243], ["B", 0.9963, 0.0712, 0.3835], ["B", 0.6918, 0.1803, 0.4815], ["B", 0.8076, 0.5881, 0.5433], ["B", 0.1308, 0.7304, 0.2], ["Al", 0.4727, 0.8352, 0.276], ["Al", 0.136, 0.6295, 0.4109], ["B", 0.3748, 0.9775, 0.779], ["O", 0.1628, 0.5125, 0.8468], ["O", 0.018, 0.9365, 0.579], ["O", 0.4138, 0.2553, 0.1635], ["O", 0.7786, 0.6951, 0.8196], ["O", 0.1859, 0.9929, 0.0684], ["O", 0.6888, 0.4772, 0.8064], ["O", 0.6634, 0.4444, 0.3518], ["B", 0.9593, 0.2141, 0.0831], ["O", 0.7666, 0.8859, 0.8199], ["O", 0.1648, 0.8255, 0.1599], ["B", 0.3088, 0.255, 0.1288], ["B", 0.8829, 0.9206, 0.4254], ["O", 0.0185, 0.2774, 0.1641], ["O", 0.7301, 0.4807, 0.176], ["O", 0.9922, 0.1099, 0.0735], ["B", 0.0515, 0.204, 0.7053], ["B", 0.1192, 0.9127, 0.1045], ["O", 0.0731, 0.3227, 0.339], ["B", 0.1191, 0.2813, 0.8732], ["B", 0.7386, 0.0041, 0.5516], ["O", 0.6304, 0.0151, 0.7732], ["O", 0.5275, 0.1272, 0.8905], ["O", 0.1404, 0.8617, 0.7068], ["O", 0.6213, 0.7362, 0.5249], ["O", 0.8785, 0.2678, 0.0339], ["B", 0.676, 0.5396, 0.4058], ["O", 0.7276, 0.7888, 0.9805], ["B", 0.772, 0.0504, 0.9718], ["O", 0.5887, 0.819, 0.3533], ["B", 0.3201, 0.3233, 0.8499], ["B", 0.4848, 0.1819, 0.2046], ["O", 0.9943, 0.5987, 0.817], ["B", 0.9479, 0.0081, 0.0626], ["B", 0.6061, 0.0521, 0.8764], ["O", 0.7438, 0.9347, 0.6381], ["O", 0.487, 0.7737, 0.9603], ["B", 0.7117, 0.9459, 0.7435], ["O", 0.5914, 0.2142, 0.2028], ["O", 0.2655, 0.056, 0.2332], ["B", 0.7699, 0.3025, 0.6235], ["Al", 0.6941, 0.5985, 0.7423], ["O", 0.5762, 0.6545, 0.6916], ["B", 0.2442, 0.8485, 0.6728], ["O", 0.4293, 0.9265, 0.8618], ["B", 0.7553, 0.7917, 0.8761], ["O", 0.2472, 0.343, 0.1435], ["O", 0.9122, 0.5325, 0.1809], ["O", 0.3954, 0.7132, 0.2908], ["O", 0.4392, 0.6835, 0.5543], ["B", 0.7215, 0.3732, 0.8015], ["O", 0.3123, 0.6126, 0.9179], ["O", 0.2678, 0.1643, 0.0726], ["B", 0.0322, 0.0462, 0.5803], ["O", 0.4866, 0.8485, 0.1367], ["O", 0.0919, 0.5074, 0.1192], ["O", 0.0434, 0.7267, 0.4418], ["O", 0.7194, 0.5313, 0.5096], ["O", 0.0258, 0.1051, 0.4853], ["B", 0.029, 0.2463, 0.2749], ["O", 0.7764, 0.331, 0.8888], ["O", 0.0358, 0.6805, 0.1797], ["O", 0.0468, 0.0963, 0.6777], ["Al", 0.906, 0.6767, 0.7449], ["O", 0.2644, 0.761, 0.6045], ["O", 0.2788, 0.665, 0.4439], ["B", 0.9344, 0.7244, 0.4521], ["O", 0.8844, 0.6264, 0.4748], ["B", 0.5467, 0.6928, 0.5939], ["O", 0.605, 0.7011, 0.0946], ["O", 0.6476, 0.6364, 0.3618], ["B", 0.056, 0.4031, 0.415], ["O", 0.3257, 0.9167, 0.6997], ["O", 0.8173, 0.5998, 0.6547], ["B", 0.4386, 0.1584, 0.8323], ["B", 0.7154, 0.4099, 0.2596], ["O", 0.7466, 0.3033, 0.2576], ["O", 0.1152, 0.4945, 0.4093]]}, "structure_after_r2scan": {"lattice_angstrom": [[12.178, 0.028, -0.183], [0.028, 12.455, 0.35], [-0.183, 0.35, 12.519]], "sites_fractional": [["B", 0.5371, 0.7526, 0.0666], ["B", 0.0986, 0.5865, 0.8289], ["B", 0.8157, 0.2527, 0.9491], ["O", 0.3763, 0.0596, 0.7631], ["O", 0.6414, 0.1879, 0.3975], ["B", 0.4145, 0.8044, 0.916], ["Al", 0.1311, 0.3709, 0.0896], ["O", 0.9885, 0.1678, 0.3097], ["B", 0.3026, 0.6877, 0.337], ["O", 0.9701, 0.3957, 0.4838], ["O", 0.4628, 0.0522, 0.2339], ["B", 0.3642, 0.0012, 0.2563], ["O", 0.6664, 0.0165, 0.9727], ["O", 0.34, 0.4133, 0.8192], ["B", 0.0347, 0.5664, 0.1455], ["O", 0.016, 0.9272, 0.0903], ["B", 0.7262, 0.6942, 0.0577], ["O", 0.3071, 0.7712, 0.9138], ["O", 0.7009, 0.328, 0.7156], ["O", 0.86, 0.8302, 0.4457], ["O", 0.0301, 0.2401, 0.8155], ["O", 0.8727, 0.3512, 0.6409], ["B", 0.2603, 0.6775, 0.8871], ["B", 0.6583, 0.2266, 0.2951], ["B", 0.0398, 0.8727, 0.6605], ["O", 0.9718, 0.7919, 0.6842], ["O", 0.4062, 0.2416, 0.8038], ["B", 0.6137, 0.7288, 0.4123], ["O", 0.9452, 0.9933, 0.3743], ["B", 0.8333, 0.546, 0.1607], ["O", 0.2181, 0.2622, 0.8337], ["O", 0.7899, 0.0029, 0.4757], ["B", 0.2463, 0.0707, 0.114], ["O", 0.6725, 0.1071, 0.5711], ["O", 0.0981, 0.3214, 0.9685], ["O", 0.1481, 0.6734, 0.8755], ["B", 0.2748, 0.4994, 0.8315], ["O", 0.0541, 0.293, 0.6302], ["O", 0.8129, 0.6282, 0.0854], ["O", 0.1972, 0.685, 0.2826], ["O", 0.728, 0.2852, 0.5342], ["O", 0.7896, 0.151, 0.9228], ["B", 0.324, 0.7147, 0.5413], ["B", 0.9658, 0.3464, 0.5828], ["O", 0.8443, 0.0051, 0.0499], ["O", 0.3689, 0.9033, 0.3049], ["B", 0.9786, 0.0949, 0.3952], ["B", 0.6805, 0.1952, 0.4998], ["B", 0.8015, 0.6012, 0.5458], ["B", 0.1407, 0.7313, 0.1877], ["Al", 0.4708, 0.8147, 0.2675], ["Al", 0.1262, 0.6425, 0.4077], ["B", 0.382, 0.9509, 0.7796], ["O", 0.1636, 0.4982, 0.8095], ["O", 0.0047, 0.9559, 0.5896], ["O", 0.419, 0.2372, 0.1821], ["O", 0.7837, 0.7037, 0.8194], ["O", 0.1932, 0.9967, 0.0548], ["O", 0.6908, 0.4894, 0.8056], ["O", 0.6618, 0.4428, 0.3652], ["B", 0.9646, 0.2193, 0.0912], ["O", 0.7765, 0.8918, 0.8325], ["O", 0.1753, 0.8267, 0.1475], ["B", 0.3178, 0.2466, 0.1329], ["B", 0.8686, 0.939, 0.4356], ["O", 0.0269, 0.2845, 0.1641], ["O", 0.7528, 0.4884, 0.2066], ["O", 0.9997, 0.1165, 0.0887], ["B", 0.0359, 0.2159, 0.7113], ["B", 0.1279, 0.9173, 0.0971], ["O", 0.0686, 0.346, 0.3323], ["B", 0.1165, 0.2797, 0.8748], ["B", 0.7316, 0.0151, 0.5654], ["O", 0.6299, 0.0125, 0.783], ["O", 0.5152, 0.1099, 0.8911], ["O", 0.1466, 0.8793, 0.7003], ["O", 0.6177, 0.7305, 0.5234], ["O", 0.8801, 0.2701, 0.04], ["B", 0.6732, 0.5368, 0.4144], ["O", 0.7451, 0.7794, 0.9849], ["B", 0.7685, 0.0578, 0.984], ["O", 0.5864, 0.8146, 0.3502], ["B", 0.3184, 0.3055, 0.8191], ["B", 0.4911, 0.1558, 0.209], ["O", 0.9924, 0.589, 0.7991], ["B", 0.9527, 0.0181, 0.0739], ["B", 0.6027, 0.0443, 0.8831], ["O", 0.7436, 0.9427, 0.6515], ["O", 0.4991, 0.7457, 0.9624], ["B", 0.7154, 0.9501, 0.7554], ["O", 0.5997, 0.1845, 0.2142], ["O", 0.2646, 0.0479, 0.2225], ["B", 0.7651, 0.3211, 0.63], ["Al", 0.6924, 0.6138, 0.7457], ["O", 0.5708, 0.6711, 0.6968], ["B", 0.2451, 0.8446, 0.6693], ["O", 0.4353, 0.9035, 0.8677], ["B", 0.7671, 0.7926, 0.8818], ["O", 0.2574, 0.3347, 0.1435], ["O", 0.9406, 0.5229, 0.1882], ["O", 0.3994, 0.693, 0.3008], ["O", 0.4305, 0.7013, 0.559], ["B", 0.7229, 0.3863, 0.8053], ["O", 0.3241, 0.591, 0.8653], ["O", 0.2787, 0.1656, 0.068], ["B", 0.0111, 0.0647, 0.5909], ["O", 0.4878, 0.8173, 0.1315], ["O", 0.1083, 0.5061, 0.1001], ["O", 0.0332, 0.7399, 0.4294], ["O", 0.7235, 0.5309, 0.5153], ["O", 0.0023, 0.1265, 0.4962], ["B", 0.027, 0.2652, 0.2773], ["O", 0.7768, 0.3417, 0.8949], ["O", 0.0535, 0.6758, 0.1553], ["O", 0.0195, 0.1109, 0.6869], ["Al", 0.9062, 0.6842, 0.7404], ["O", 0.2468, 0.7629, 0.598], ["O", 0.2714, 0.6704, 0.4475], ["B", 0.9252, 0.7409, 0.4512], ["O", 0.8751, 0.6439, 0.4768], ["B", 0.5404, 0.7021, 0.5958], ["O", 0.6261, 0.6869, 0.1], ["O", 0.6371, 0.6315, 0.3682], ["B", 0.0497, 0.4167, 0.4108], ["O", 0.3413, 0.8859, 0.7029], ["O", 0.8082, 0.6212, 0.6531], ["B", 0.4313, 0.1357, 0.8191], ["B", 0.7177, 0.412, 0.2791], ["O", 0.7333, 0.3052, 0.266], ["O", 0.1068, 0.509, 0.411]]}, "run_times": ["r²SCAN and HSE06 on the channel's crystal in our DFT code (8 atoms): 8 s on 16 vCPUs (Intel Xeon).", "melt, quench and vibrations of the glass with PET-MAD, 6 runs (130 atoms): 1,109 to 1,446 s each on 4 vCPUs (Intel Xeon).", "r²SCAN relaxation of the glass in our DFT code, 6 runs (130 atoms): 233 to 2,054 s each on 16 vCPUs (AMD EPYC, Intel Xeon).", "levels of the glass in our DFT code, once with HSE06 and twice with dielectric-dependent PBE0, 6 runs (130 atoms): 219 to 491 s each on 16 vCPUs (AMD EPYC, Intel Xeon).", "melt and quench of the insulator on the channel with PET-MAD, 10 runs (305 atoms): 777 to 4,238 s each on 16 vCPUs (AMD EPYC, Intel Xeon).", "r²SCAN relaxation of the stack in our DFT code, 10 runs (401 atoms): 244 to 392 s each on 16 vCPUs (AMD EPYC, Intel Xeon)."]}